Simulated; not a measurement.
{"property": "binding of a point defect to a dislocation", "host": "Si", "host_structure": "diamond-cubic", "dislocation": "Frank partial of interstitial type", "burgers_vector": "1/3⟨111⟩, 3.14 Å long", "line": "⟨110⟩", "fault_plane": "{111}", "form": "5/7 ring, with every atom fourfold (rings as seen along the line)", "defect": "interstitial Mo", "series": ["Interstitials at the Frank partial of interstitial type in Si, by defect", "Interstitial Mo at the dislocations of Si, by dislocation", "Interstitial Mo at the Frank partial of interstitial type in diamond-cubic elements, by host"], "definition": "The defect's energy in the perfect crystal less that at its best place found at the core, each over the same cell without it, so that a positive value means attraction. The defect is defined by the atoms added and removed, and may take any shape. The main value has the Fermi level at the middle of each method's own gap, and on each side the charge that HSE06 makes stable there, among those found. The cores' own bands keep their filling.", "cell": "A periodic cell of 624 atoms, 15.4 Å long along the line, has two straight dislocations of opposite sign, joined by a ribbon of extrinsic stacking fault. Each lies 19 Å from the nearest other, and the cell was strained to cancel its mean stress, except along the line. One dislocation takes the defect.", "method": "Plane-wave PAW DFT in our DFT code, at 0 K, with no vibrations or spin–orbit coupling. Every run has a cutoff of 330 eV (the middle of its fade, and below the program's default for many elements) and Gaussian smearing of 0.01 eV. r²SCAN relaxed the structures, at its own lattice. The values in HSE06 and a dielectric-dependent r²SCAN hybrid (8.5% exact exchange, which is 1/ε∞ in r²SCAN) are single points on those. Each supercell's energy follows our DFT code's search for lower electronic states, magnetic ones included. The reference is a perfect supercell of 576 atoms with the same length along the line. Forces are under 0.02 eV/Å, at the k-point (¼, ¼, ¼). Charged cells have Kumagai and Oba's correction, with r²SCAN's static permittivity (a mean of 11.7), and the two cells are aligned by the potential at the atoms farthest from the cores. A charge counts only where our own test finds its carriers bound to the defect, and not spread through the cell or along a core. A carrier that only a hybrid's own relaxation would trap is missed.", "search": "At the core the learned potential PET-MAD made 96 relaxations, from unlike hollows and other places and from random leaps. At each charge of the main search another learned potential relaxed 76 starts. In 200 more in all, the interstitial had changed places with a near atom. DFT relaxed 23 structures: the lowest of those, and at other charges its own lowest. The perfect crystal was searched likewise, with 2 in DFT.", "known_errors": "This kind of calculation missed its small check against measurements. In Si, r²SCAN binds neutral O 44% and neutral B 90% more strongly than measured, and neutral Au 53% more weakly, though measurements average over sites. A weaker check of sites, mostly against images of nitride alloys, passed with 9 of 10: in eight cases in GaN, AlN and diamond (four from one experiment) r²SCAN puts the solute on the observed side of the core, as its size alone would, and in GaN it picks the dislocation that gathers more Al, but not the one that gathers more Mg. Binding energies in other hosts, and the charge levels, are unchecked. In 15 repeats, a cell with 1.8 times the atoms changed r²SCAN's binding by 0.025 eV (3%) on average, and by up to 0.08 eV (20%) for a charged dopant in GaAs. In 5, a longer line changed it by 0.016 eV (1%) on average. In 29 random cases, two searches from different seeds, one twice as wide and neither with exchanges of atoms, gave main values within 0.05 eV in 25. For a vacancy and an interstitial in SiC they differed by 0.6 and 0.7 eV (19 and 66%). In 6 cases the energy at some charge differed by over 0.1 eV, so the other charges and the levels are less sure. On 67 bindings in 14 semiconductors, r²SCAN in VASP differed by 0.024 eV (2%) on average, and at most by 0.18 eV (43%), for Cu in InP. That leaves out five in which VASP ended in another spin state, and those in which it gave no value. In 58 tests of r²SCAN, PBEsol and RPBE on small cells, these settings gave forces within 0.5% of those at 600 eV with the default cores.", "charge": {"at_the_core": 0, "in_the_perfect_crystal": 0}, "binding_energy_eV": {"r²SCAN": 0.76, "HSE06": 0.86, "dielectric-dependent r²SCAN hybrid": 0.77}, "agreement": "All find attraction. They span 0.10 eV, or 13% of their mean size.", "by_charge": {"+2": {"r²SCAN at the core": "8 Si at 2.36–2.76 Å, 0.0 μB, but not stable while the clean core is neutral, so the core itself may hold these carriers", "r²SCAN in the perfect crystal": "not calculated"}, "+1": {"r²SCAN at the core": "6 Si at 2.37–2.83 Å, 1.0 μB", "r²SCAN in the perfect crystal": "10 Si at 2.44–2.79 Å, 1.0 μB", "binding_eV": {"r²SCAN": 0.8, "HSE06": 0.85}}, "0": {"r²SCAN at the core": "6 Si at 2.30–2.84 Å, 0.0 μB", "r²SCAN in the perfect crystal": "10 Si at 2.44–2.75 Å, 0.0 μB", "binding_eV": {"r²SCAN": 0.76, "HSE06": 0.86}}, "−1": {"r²SCAN at the core": "7 Si at 2.34–2.86 Å, 1.0 μB, but not stable while the clean core is neutral, so the core itself may hold these carriers", "r²SCAN in the perfect crystal": "not calculated"}}, "charge_levels": {"about": "Transitions between the charges that count, in eV above the perfect crystal's valence edge, so with no shallow, hydrogen-like ones. HSE06 has only the charges that r²SCAN makes stable in or near its gap, at the core or in the crystal. The core's are given only within the window in which the clean core stays neutral, as judged by the clean array's bands and by opening a bond to trap two carriers.", "r²SCAN": {"crystal's_gap": 0.77, "in_the_perfect_crystal": {"+1/0": 0.08}, "window": [0.16, 0.42], "at_the_core": "none found", "binding_eV_with_the_Fermi_level_at_the_window's_ends": [0.76, 0.76]}, "HSE06": {"crystal's_gap": 1.15, "in_the_perfect_crystal": {"+1/0": 0.31}, "window": [0.19, 0.8], "at_the_core": {"+1/0": 0.3}, "binding_eV_with_the_Fermi_level_at_the_window's_ends": [0.85, 0.86]}}, "by_place": {"about": "r²SCAN's binding at each unlike place that it relaxed, with the charge +1 there and in the perfect crystal. It leaves out 1 where the defect didn't hold that charge or the other dislocation changed, which may be lower.", "columns": ["x from the core's middle (Å)", "y", "the clean site's volume (% over the crystal's)", "nearest atoms", "binding (eV)"], "rows": [[-1.5, 0.8, 1.7, "6 Si at 2.37–2.83 Å", 0.8], [-1.8, 1.0, 3.0, "7 Si at 2.45–2.83 Å", 0.73], [-1.2, -2.0, 3.8, "8 Si at 2.36–2.77 Å", 0.7], [-1.5, -1.0, 1.2, "8 Si at 2.43–2.78 Å", 0.64], [-4.0, 0.6, 5.3, "9 Si at 2.37–2.84 Å", 0.39], [-1.9, 4.3, 1.9, "9 Si at 2.38–2.88 Å", 0.23], [-3.0, -2.7, 5.5, "10 Si at 2.40–2.96 Å", 0.12]]}, "structures_in_r²SCAN": {"about": "Of the main states. Atoms are given in Å from the guest, with z along the line, and at the core y normal to {111}. The crystal's nearest neighbours are 2.36 Å apart. An interstitial's clean site is the six nearest atoms of the clean cell. A Löwdin charge depends on its basis, and suits only a comparison of the two places.", "clean_core": {"period_ang": 3.85, "in_7.70_ang_of_line": {"rings_of_3_4_5_or_7_atoms": {"5": 4, "7": 6}, "atoms_without_their_four_usual_neighbours": {}}, "shortest_and_longest_bonds_ang": {"Si–Si": [2.26, 2.54]}, "least_and_greatest_bond_angle_deg": [86, 133]}, "at_the_core": {"ang_from_the_core's_middle": 0.9, "side": "away from the extra half-plane (stretched)", "clean_site's_Voronoi_volume_percent_over_the_crystal's": 1.5, "electron's_potential_energy_at_the_clean_site_over_the_far_atoms'_eV": -0.1, "nearest_atoms": "6 Si at 2.30–2.84 Å", "host_atoms_that_moved_over_0.3_bonds": 3, "Lowdin_charge_e": 0.17, "moment_added_to_the_cell_muB": 0.0, "atoms": ["Mo 0.00 0.00 0.00", "Si -2.17 -0.49 0.58", "Si 1.59 1.30 -1.25", "Si -0.87 -1.75 -1.41", "Si 1.66 1.10 1.65", "Si -0.53 0.67 -2.54", "Si 2.17 -1.83 0.10", "Si -1.55 2.42 0.27", "Si -0.84 -1.30 2.49", "Si 1.10 -0.24 3.50", "Si -2.08 -1.02 -3.27", "Si 0.26 4.02 0.27", "Si 1.50 3.56 -1.64", "Si 3.74 0.70 -1.84"]}, "in_the_perfect_crystal": {"nearest_atoms": "10 Si at 2.44–2.75 Å", "host_atoms_that_moved_over_0.3_bonds": 0, "Lowdin_charge_e": 0.1, "moment_added_to_the_cell_muB": 0.0, "relaxation_volume_from_the_cell's_pressure_ang3": 3.0, "atoms": ["Mo 0.00 0.00 0.00", "Si 1.15 -0.81 1.99", "Si 1.15 -0.81 -1.99", "Si -2.30 -0.81 0.00", "Si 0.00 2.44 0.00", "Si 2.24 -1.59 0.00", "Si -1.12 -1.59 1.94", "Si -2.24 1.59 0.00", "Si -1.12 -1.59 -1.94", "Si 1.12 1.59 1.94", "Si 1.12 1.59 -1.94"]}}, "run_times": ["r²SCAN relaxation of the host alone in the dipole's cell, with a search for lower electronic states, in our DFT code (624 atoms): 403 s on 32 vCPUs (AMD EPYC).", "a search of a defect's sites and shapes, with the learned potential PET-MAD, 2 runs (576 to 624 atoms): 209 to 625 s each on 16 vCPUs (AMD EPYC, Intel Xeon).", "r²SCAN relaxation of the defect in the dipole's cell, with a search for lower electronic states, in our DFT code, 23 runs (625 atoms): 1,050 to 3,025 s each on 32 vCPUs (AMD EPYC, Intel Xeon).", "relaxations with a learned potential, and not DFT, 15 runs (577 to 625 atoms): 3 to 23 s each on one shared H100.", "r²SCAN relaxation of the host after the guest has left, in the dipole's cell, with a search for lower electronic states, in our DFT code, 3 runs (624 atoms): 494 to 726 s each on 32 vCPUs (AMD EPYC).", "HSE06 single point of the defect in the dipole's cell, with a search for lower electronic states, in our DFT code, 2 runs (625 atoms): 78 to 84 s each on one H100.", "HSE06 single point of the host alone in the dipole's cell, with a search for lower electronic states, in our DFT code (624 atoms): 51 s on one H200.", "HSE06 single point of the defect in the dipole's cell, with a search for lower electronic states, in our DFT code, 2 runs (625 atoms): 67 to 74 s each on one H200.", "r²SCAN relaxation of carriers that the clean core traps, in the dipole's cell, with a search for lower electronic states, in our DFT code, 2 runs (624 atoms): 420 to 443 s each on 32 vCPUs (AMD EPYC).", "dielectric-dependent r²SCAN hybrid single point of the defect in the dipole's cell, with a search for lower electronic states, in our DFT code (625 atoms): 96 s on one H100.", "dielectric-dependent r²SCAN hybrid single point of the host alone in the dipole's cell, with a search for lower electronic states, in our DFT code (624 atoms): 70 s on one H100.", "r²SCAN relaxation of the host alone in the perfect supercell, with a search for lower electronic states, in our DFT code (576 atoms): 321 s on 32 vCPUs (AMD EPYC).", "r²SCAN relaxation of the defect in the perfect supercell, with a search for lower electronic states, in our DFT code, 2 runs (577 atoms): 940 to 1,292 s each on 32 vCPUs (AMD EPYC).", "HSE06 single point of the defect in the perfect supercell, with a search for lower electronic states, in our DFT code, 2 runs (577 atoms): 57 to 118 s each on one H200.", "HSE06 single point of the host alone in the perfect supercell, with a search for lower electronic states, in our DFT code (576 atoms): 47 s on one H100.", "dielectric-dependent r²SCAN hybrid single point of the defect in the perfect supercell, with a search for lower electronic states, in our DFT code (577 atoms): 160 s on one H200.", "dielectric-dependent r²SCAN hybrid single point of the host alone in the perfect supercell, with a search for lower electronic states, in our DFT code (576 atoms): 56 s on one H200."]}